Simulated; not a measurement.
{"formula": "AuAs2Te", "space_group": "P2/m", "property": "Bader charges", "method": {"name": "r²SCAN, with Bader's analysis of the density", "program": "our DFT code", "known_error": "In our tests on over 100 crystals, our DFT code's and VASP's mean charges of an element differed by 0.01 e in the median, and by about 0.3 e at most, in perchlorates, where our DFT code's match a calculation with all the electrons."}, "notes": ["A Bader charge is not an oxidation state: in a salt it's usually smaller, and in an alloy it also counts how the atoms share the space.", "Our own script averages the atoms' charges, and gives any maximum of the density on a bond between two like atoms of a non-metal or metalloid to those atoms.", "Electrons between the atoms, as in an electride, count as an atom's unless the density has a maximum there.", "The values leave out spin–orbit coupling."], "structure": {"cell": {"a": 4.833, "b": 3.976, "c": 4.947, "beta": 107.99}, "sites": [["Au", "1a", 0, 0, 0], ["As", "2n", 0.2641, 0.5, 0.8114], ["Te", "1g", 0.5, 0, 0.5]], "relaxed_in": "r²SCAN", "starting_structure": "a calculated one from the Alexandria database"}, "values": {"mean_charges_e": {"Au": -0.25, "As": 0.03, "Te": 0.18}, "mean_basin_volumes_Å3": {"Au": 22.2, "As": 20.8, "Te": 26.7}}, "ground_state": {"method": "r²SCAN", "program": "our DFT code", "energy_above_hull_meV_per_atom": 127, "magnetic_order": "none"}, "run_times": {"this_property": ["Our DFT code, r²SCAN single point with Bader charges (4 atoms, 2,268 k-points): 10 s on 16 vCPUs (AMD EPYC)."]}}